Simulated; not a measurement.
{"formula": "NbAuZn4", "space_group": "P6/mmm", "property": "Bader charges", "method": {"name": "r²SCAN, with Bader's analysis of the density", "program": "our DFT code", "known_error": "In our tests on over 100 crystals, our DFT code's and VASP's mean charges of an element differed by 0.01 e in the median, and by about 0.3 e at most, in perchlorates, where our DFT code's match a calculation with all the electrons."}, "notes": ["A Bader charge is not an oxidation state: in a salt it's usually smaller, and in an alloy it also counts how the atoms share the space.", "Our own script averages the atoms' charges, and gives any maximum of the density on a bond between two like atoms of a non-metal or metalloid to those atoms.", "Electrons between the atoms, as in an electride, count as an atom's unless the density has a maximum there.", "The values leave out spin–orbit coupling."], "structure": {"cell": {"a": 4.219, "c": 5.928}, "sites": [["Nb", "1a", 0, 0, 0], ["Au", "1b", 0, 0, 0.5], ["Zn", "4h", "1/3", "2/3", 0.2424]], "relaxed_in": "r²SCAN", "starting_structure": "a calculated one from the Alexandria database"}, "values": {"mean_charges_e": {"Nb": 0.96, "Au": -0.82, "Zn": -0.03}, "mean_basin_volumes_Å3": {"Nb": 15.4, "Au": 21.5, "Zn": 13.6}}, "ground_state": {"method": "r²SCAN", "program": "our DFT code", "energy_above_hull_meV_per_atom": 88, "magnetic_order": "none"}, "run_times": {"this_property": ["Our DFT code, r²SCAN single point with Bader charges (6 atoms, 1,296 k-points): 19 s on 4 vCPUs (Intel Xeon)."]}}